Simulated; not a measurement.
{"formula": "Ba4Ga2O7", "space_group": "P2_1/c", "property": "point defect", "of": {"defect": "Mn on Ga's site", "site_is_one_of": [["Ga", "4e", 0.0661, 0.0737, 0.2036], ["Ga", "4e", 0.2652, 0.5599, 0.299], ["Ga", "4e", 0.4106, 0.071, 0.187]]}, "method": {"name": "r²SCAN supercell at one k-point, searched from several starting structures in PBEsol, corrected for its size, and set against HSE06's band edges", "program": "VASP 6.6.1, with our DFT code for the band edges and the permittivity, and pydefect 0.10.1 for the correction", "known_error": "Twenty-nine levels of Ti to Cu, nearly all in tetrahedral semiconductors, were 0.2 eV from measured ones on average, but both in gaps of over 3.5 eV were 0.8 too high; formation energies were 0.5 eV off for Schottky and Frenkel pairs, nearly all in halides, and a like calculation of neutral oxygen vacancies was 0.8 eV off."}, "notes": ["Only the nearest neighbours are listed, so longer bonds may be left out.", "The remaining notes are on the crystal's structure and ground state.", "The gap in r²SCAN is typically 20 to 30% too narrow, by our tests."], "caution": "Some of these results are doubtful; see the notes after them.", "structure": {"cell": {"a": 17.72, "b": 10.683, "c": 7.293, "beta": 98.77}, "sites": [["Ba", "4e", 0.0773, 0.0841, 0.6754], ["Ba", "4e", 0.0964, 0.7144, 0.5066], ["Ba", "4e", 0.2452, 0.2142, 0.9566], ["Ba", "4e", 0.2503, 0.5452, 0.7945], ["Ba", "4e", 0.4043, 0.7365, 0.5486], ["Ba", "4e", 0.4194, 0.1044, 0.6696], ["Ga", "4e", 0.0661, 0.0737, 0.2036], ["Ga", "4e", 0.2652, 0.5599, 0.299], ["Ga", "4e", 0.4106, 0.071, 0.187], ["O", "2a", 0, 0, 0], ["O", "4e", 0.0064, 0.6559, 0.1816], ["O", "4e", 0.1001, 0.5682, 0.8381], ["O", "4e", 0.1418, 0.1848, 0.1793], ["O", "4e", 0.1827, 0.5344, 0.4186], ["O", "4e", 0.2609, 0.0613, 0.6176], ["O", "4e", 0.2842, 0.7196, 0.2319], ["O", "4e", 0.3445, 0.1773, 0.2837], ["O", "4e", 0.3524, 0.0023, 0.9682], ["O", "4e", 0.4254, 0.5638, 0.8481], ["O", "4e", 0.4946, 0.1603, 0.1497]], "relaxed_in": "r²SCAN", "starting_structure": "a measured one from the Crystallography Open Database"}, "values": {"stable_charges": null, "transition_levels": null, "formation_energy_with_fermi_level_at_valence_band_top_eV": null, "formation_energy_with_fermi_level_in_mid_gap_eV": null}, "ground_state": {"method": "r²SCAN", "program": "our DFT code", "energy_above_hull_meV_per_atom": 0, "magnetic_order": "none"}, "notes_on_the_results": {"notes": ["Charges from +4 to −2 were calculated, in a supercell of 156 atoms whose images lie 12.9 Å apart. There, at one mean-value k-point, away from Γ, VASP relaxed 46 defect structures with PBEsol, and then, with r²SCAN, the best at each charge that the defect held. A relaxation stops, often at its first step in the second functional, once it is predicted to gain under 4 meV more in the first or 8 meV in the second, and that gain is counted. One that runs out of steps may have up to 50 meV left. The size correction (after Kumagai and Oba) uses a static permittivity taken as 22 to 23 by axis. In our DFT code's perturbation theory with r²SCAN a polar vibration is too near zero in frequency to fix the permittivity, and that vibration is taken as real and very soft.", "The band edges are HSE06's, by our DFT code, 5.0 eV apart. Aligned by the mean electrostatic potential, HSE06's valence-band top lies 0.75 eV below r²SCAN's, and its conduction-band bottom 0.23 eV above r²SCAN's, whose gap is 4.07 eV with the supercell's settings. Unless it is said below, a deep level stays put while those edges move, so its depth changes by that edge's shift.", "The defect's levels aren't settled, since at a charge of +4 and +3 a run didn't finish or didn't settle.", "The study goes on without counting those runs of the defect, so none of the numbers below is settled. That leaves no calculated state at a charge of +4 and +3, though one there may be stable. It may lie far lower, so any formation energy below may be far too high, and any charge beyond those that were calculated is a guess. As the Fermi level rises through the gap, the defect's charge goes from +2 to +1, then 0, then −1. (+2/+1) lies 1.78 eV above the valence-band top and 3.26 eV below the conduction-band bottom. (+1/0) lies 2.46 eV above the valence-band top and 2.59 eV below the conduction-band bottom. (0/−1) lies 3.42 eV above the valence-band top and 1.62 eV below the conduction-band bottom.", "At a charge of +2, with two unpaired electrons and 89% of the atoms' spin on one Mn, it has 4 O at 1.69 to 1.74 Å, where Ga had 4 O at 1.82 to 1.91 Å. At a charge of +1, with three unpaired electrons and 92% of the atoms' spin on one Mn, it has 4 O at 1.75 to 1.88 Å, where Ga had 4 O at 1.82 to 1.91 Å. At a charge of 0, with four unpaired electrons and 93% of the atoms' spin on one Mn, it has 4 O at 1.81 to 1.92 Å, where Ga had 4 O at 1.82 to 1.91 Å. At a charge of −1, with five unpaired electrons and 93% of the atoms' spin on one Mn, it has 4 O at 1.92 to 2.05 Å, where Ga had 4 O at 1.82 to 1.91 Å, and lies 0.3 Å off the site.", "Formation energy, not settled: 0.43 eV with the Fermi level in mid-gap (−3.81 eV at the valence-band top and −1.19 eV at the conduction-band bottom), under the conditions of growth that favour the defect most, with chemical potentials, counted from the elements at 0 K, of −2.11 eV for Mn and −2.00 eV for Ga, in equilibrium with solid Ba₄Mn₂O₇ (structure by analogy). Where the energy is below zero, the defect would form until it had moved the Fermi level.", "At a charge of +1 the defect can capture an electron from the conduction-band bottom, which frees 2.59 eV. Its luminescence isn't settled, since its levels aren't, so these numbers are only for information. The atoms then move, by 9.3 amu^½ Å in mass-weighted distance, and give 1.32 eV to phonons, so the emission peaks at 1.26 eV. Of that relaxation, 0.31 eV is the correction for the cell's size, mostly for the ions' polarisation beyond it. The motion and its forces are only those within the cell. By the forces that set off that motion, the phonons' mean energy is 71 meV, and so the Huang–Rhys factor is 19. That makes the band 0.72 eV wide at half its height in the cold, and 0.77 eV at 300 K. The two states' parabolas cross 0.30 eV up, which is the classical barrier to capture without light. Any error in HSE06's gap passes into these energies.", "At a charge of +4, +3 and −2 at least one starting structure didn't settle, or rearranged the whole cell, and is left out. It didn't settle on every site, so a lower one may have been missed. Where Mn has a partly filled d or f shell, its levels are less sure, since r²SCAN misplaces such a shell."]}, "run_times": {"this_property": ["Our DFT code, r²SCAN single point (78 atoms, 12 k-points): 63 s on 4 vCPUs (Intel Xeon 6975P-C).", "Our DFT code, HSE06 single point with band energies (78 atoms, 4 k-points, bands at 1 k-point): 11 min on 32 vCPUs (AMD EPYC).", "Our DFT code, r²SCAN single point with band energies (78 atoms, 16 k-points, bands at 4 k-points): 1.9 min on 16 vCPUs (Intel Xeon).", "Our DFT code, r²SCAN DFPT Γ-point phonons, permittivity and Born charges with their ground state (78 atoms, 12 k-points, further k-points of its own for the field's response): 18 min on 16 vCPUs (AMD EPYC).", "pydefect, finite-size charge corrections, 40 runs: 2 to 4 s each on 4 vCPUs, summing to 98 s.", "Its runs, timed or not, include those on the perfect crystal, and any on an element, but not those behind its hull of competing phases."]}}